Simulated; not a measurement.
{"formula": "Mg4Ag2In5", "space_group": "P2/m", "property": "orbital make-up of the electronic states", "method": {"name": "r²SCAN, with Löwdin's projections of the states", "program": "our DFT code", "known_error": "In our tests on 61 crystals, our DFT code and VASP agreed within 0.05 eV on a centre and 1 point on a share nine times in ten, but another choice of orbitals often changes a share by 10 to 60% of itself, and typically moves a centre by 0.1 eV, or by 0.3 for an early metal's d and 0.7 for a metal's p."}, "notes": ["Our DFT code projects the states on free atoms' orbitals, made orthogonal by Löwdin's method, and our own script averages over energy, so counts and shares are approximate.", "A shell's centre is the mean energy of the middle 80% of its filled states, over all its element's atoms, and its marks are the means around their 10% and 90% points. Its count includes its share of the bonds, so a formally empty shell has one too.", "Energies are from the Fermi level, and states are counted down to −12 eV, or −17 for In 5s and In 5p. A shell may have gaps between its marks, so its centre is a mean and needn't be a level. Weight in a distant band can pull a mark far out, and the centre too.", "Densities of states are of both spins, and are converged to about 5%, except beside narrow peaks and in dips. Those at the Fermi level are averaged over about 0.1 eV, so beside a steep edge they take in its tail.", "The rest of the states lies in shells that aren't named, such as most elements' outer s, or in no orbital, as between the atoms. Most metals' empty p shells aren't projected on, so their neighbours' counts and shares take in part of that weight.", "These states are calculated without spin–orbit coupling, which would split In 5p."], "values": {"filled_shells": {"Ag 4d": {"electrons_per_atom": 9.8, "centre_eV": -5.59, "lower_mark_eV": -6.3, "upper_mark_eV": -4.7}, "In 5s": {"electrons_per_atom": 1.4, "centre_eV": -5.35, "lower_mark_eV": -8.4, "upper_mark_eV": -1.4}, "In 5p": {"electrons_per_atom": 2.5, "centre_eV": -3.07, "lower_mark_eV": -7.0, "upper_mark_eV": -0.6}}, "states_at_the_fermi_level_per_eV_per_atom": 0.31, "mean_states_per_eV_per_atom_in_ranges_from_the_fermi_level": {"−1.5 to 0 eV": 0.34, "−0.3 to 0 eV": 0.3, "0 to 0.3 eV": 0.34, "0 to 1.5 eV": 0.36}, "shares_at_the_fermi_level_percent": {"In 5p": 56, "In 5s": 15, "Ag 4d": 2, "the rest": 27}, "states_at_the_fermi_level_per_eV_per_atom_of_its_element": {"Ag 4d": 0.031, "In 5s": 0.098, "In 5p": 0.38}}, "structure": {"cell": {"a": 7.763, "b": 3.23, "c": 9.59, "beta": 92.75}, "sites": [["Mg", "2m", 0.2714, 0, 0.577], ["Mg", "2m", 0.2986, 0, 0.1348], ["Ag", "2n", 0.4179, 0.5, 0.3655], ["In", "1b", 0, 0.5, 0], ["In", "2n", 0.043, 0.5, 0.329], ["In", "2n", 0.352, 0.5, 0.8615]], "relaxed_in": "r²SCAN", "starting_structure": "a calculated one from the Alexandria database"}, "ground_state": {"method": "r²SCAN", "program": "our DFT code", "energy_above_hull_meV_per_atom": 0, "magnetic_order": "none"}, "notes_on_the_results": {"notes": ["Within 1.5 eV of the Fermi level the density of states, per eV and atom and averaged over about 0.1 eV, is highest (0.41) at −1.05 eV. Within 1.5 eV of the Fermi level it is lowest (0.30) at −0.15 eV."]}, "run_times": {"this_property": ["Our DFT code, r²SCAN single point with density of states (11 atoms, 220 k-points, 1,260-point k-mesh for the density of states): 36 s on 16 vCPUs (AMD EPYC)."]}}